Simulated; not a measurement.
{"formula": "MnTiMoO6", "space_group": "P4_2nm", "property": "refractive index and optical absorption", "method": {"name": "r²SCAN+U by independent particles, moved to HSE06's gap, without excitons, local fields, phonons or spin–orbit coupling", "program": "dft", "known_error": "We have no test on magnets, and in our tests on 54 other crystals with direct gaps over 1.2 eV, it missed the refractive index measured below the gap by 3% on average."}, "notes": ["The onsets share the error of HSE06's gap. In our tests on 44 magnetic insulators of 3d metals, HSE06 missed the measured gap, mostly an edge of absorption, by 0.7 eV on average, and was usually too wide.", "The remaining notes are on the crystal's structure and ground state.", "The gap in r²SCAN+U may be too narrow, but a U on Mo or W can also open a gap in a crystal that is really a metal.", "r²SCAN+U can choose the wrong magnetic order, or give one to a crystal that really has none."], "caution": "Some of these results are doubtful; see the notes after them.", "structure": {"cell": {"a": 4.548, "c": 9.254}, "sites": [["Mn", "2a", 0, 0, 0], ["Ti", "2a", 0, 0, 0.338], ["Mo", "2a", 0, 0, 0.667], ["O", "4c", 0.1992, 0.1992, 0.4973], ["O", "4c", 0.2013, 0.2013, 0.8267], ["O", "4c", 0.2049, 0.2049, 0.173]], "relaxed_in": "r²SCAN+U (U = 1.7 eV on Mn, 1.4 eV on Ti and 2.7 eV on Mo)", "starting_structure": "a calculated one from the Alexandria database"}, "values": {"refractive_index_at_long_wavelengths": 2.91, "electronic_permittivity": 8.48, "refractive_index_at_589_nm": 2.77, "refractive_index_at_589_nm_by_polarisation": {"across c": 3.15, "along c": 2.2}, "birefringence_at_long_wavelengths": 0.016, "birefringence_at_589_nm": 0.951, "abbe_number": null, "onset_of_direct_absorption_at_1_per_μm_eV": 1.53, "onset_above_band_gap_eV": 0.19, "onset_of_direct_absorption_at_10_per_μm_eV": 1.77, "direct_absorption_at_589_nm_per_μm": 25, "efficiency_of_an_ideal_solar_cell_0.5_μm_thick_by_direct_absorption_percent": 27.2}, "ground_state": {"method": "r²SCAN+U", "program": "dft", "energy_above_hull_meV_per_atom": 62, "magnetic_order": "ferromagnetic"}, "notes_on_the_results": {"notes": ["Every transition is moved up by 0.71 eV, which makes the least direct gap 1.40 eV, as in HSE06. The band gap in HSE06 is 1.34 eV, and without phonons nothing is absorbed between the two.", "The transition across r²SCAN+U's least direct gap, at Γ, is weak: its Kane energy 2|p|²/m is 0.02 eV, as a mean over polarisations (0.03 across c and 0.00 along c). That is summed over the 2 transitions within about 0.03 eV of the lowest. The first transition at that point whose mean Kane energy is 1 eV or more lies 1.37 eV higher.", "The polarisations' onsets lie close together: their spread, from where one reaches 1 per μm to where all do, is 0.07 eV.", "Up to 8 eV, the mean ε₂, smoothed by 0.1 eV, has peaks of 8.9 at 2.0 eV, 8.9 at 2.5 eV, 7.8 at 4.7 eV and 7.8 at 5.4 eV.", "Light of 589 nm lies above the direct gap, so the index there is the real part of a complex one, which we haven't tested and which can change fast with the wavelength. The mean index doesn't rise from 656 nm to 486, where it is 3.82 and 2.60, so it has no Abbe number.", "Sunlight (AM1.5G) offers 34.9 mA/cm² above the band gap of 1.34 eV, of which a film 500 nm thick on a mirror, with no reflection at its front, absorbs 28.4 by direct transitions. With only the radiative loss of a perfect absorber with that gap, a film's efficiency would be 27.2%. That is as uncertain as the absorption near the edge.", "The shift exceeds the gap that it corrects, so the strength of the absorption near the edge is uncertain. Where that absorption is strong, the index is uncertain too, even at long wavelengths. In a magnet one shift for all transitions is crude, and those within an ion's own shell, which colour many such crystals, are missing.", "HSE06 can hold up moments and open a false gap in a compound of a 4d or 5d metal that is really a metal, as many ruthenates and molybdates are."]}, "run_times": {"this_property": ["HSE06 single point with band energies (18 atoms, 75 k-points, bands at 10 k-points, spin-polarised): 60 s on 16 vCPUs (AMD EPYC).", "r²SCAN+U single point with independent-particle optics (18 atoms, 192 k-points, 48-point k-mesh for the optics, 158 bands, k·p interpolation between the k-points, spin-polarised): 2.3 min on 4 vCPUs (AMD EPYC).", "r²SCAN+U single point with independent-particle optics (18 atoms, 192 k-points, 1 k-point for the optics, 53 empty bands, spin-polarised): 99 s on 4 vCPUs (AMD EPYC).", "Together these used 32 vCPU-minutes."]}}